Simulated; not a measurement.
{"formula": "CsScMo2O8", "space_group": "P-3m1", "property": "refractive index and optical absorption", "method": {"name": "r²SCAN by independent particles, moved to HSE06's gap, without excitons, local fields, phonons or spin–orbit coupling", "program": "dft", "known_error": "In our tests on 54 crystals with direct gaps over 1.2 eV, it missed the refractive index measured below the gap by 3% on average, while Abbe numbers were about a quarter too high, and absorption near the edge was often only half the measured."}, "notes": ["The onsets share the error of HSE06's gap. In our tests on 35 oxides of early transition metals to which it gave over 4 eV, HSE06's gap was always wider than the measured one, mostly an edge of absorption, by 1.0 eV on average.", "The remaining notes are on the crystal's structure and ground state.", "In a wide-gap oxide of Ti, V, Nb, Ta, Mo or W, the gap in r²SCAN is typically 0 to 15% below the measured edge of absorption, by our tests."], "structure": {"cell": {"a": 5.837, "c": 8.083}, "sites": [["Cs", "1a", 0, 0, 0], ["Sc", "1b", 0, 0, 0.5], ["Mo", "2d", "1/3", "2/3", 0.2777], ["O", "2d", "1/3", "2/3", 0.0646], ["O", "6i", 0.1662, 0.8338, 0.3464]], "relaxed_in": "r²SCAN", "starting_structure": "a calculated one from the Materials Cloud three-dimensional crystals database, as copied in the data set Massive Atomic Diversity"}, "values": {"refractive_index_at_long_wavelengths": 1.81, "electronic_permittivity": 3.27, "refractive_index_at_589_nm": 1.85, "refractive_index_at_589_nm_by_polarisation": {"across c": 1.84, "along c": 1.86}, "birefringence_at_long_wavelengths": 0.026, "birefringence_at_589_nm": 0.026, "abbe_number": 29, "onset_of_direct_absorption_at_1_per_μm_eV": 5.39, "onset_above_band_gap_eV": 0.18, "onset_of_direct_absorption_at_10_per_μm_eV": 5.57, "direct_absorption_at_589_nm_per_μm": 0, "efficiency_of_an_ideal_solar_cell_0.5_μm_thick_by_direct_absorption_percent": 0.0}, "ground_state": {"method": "r²SCAN", "program": "dft", "energy_above_hull_meV_per_atom": 0, "magnetic_order": "none"}, "notes_on_the_results": {"notes": ["Every transition is moved up by 1.08 eV, which makes the least direct gap 5.21 eV, as in HSE06. That is also its band gap.", "The transition across r²SCAN's least direct gap, at Γ, is forbidden or nearly so: its Kane energy 2|p|²/m is under 0.01 eV. The first transition at that point whose mean Kane energy is 1 eV or more lies 0.25 eV higher.", "The polarisations' onsets lie close together: their spread, from where one reaches 1 per μm to where all do, is 0.01 eV.", "Up to 12 eV, the mean ε₂, smoothed, has peaks of 5.8 at 6.3 eV, 3.2 at 8.5 eV, 3.6 at 9.7 eV and 3.4 at 10.4 eV."]}, "run_times": {"this_property": ["HSE06 single point with band energies (12 atoms, 36 k-points, bands at 3 k-points): 16 s on 16 vCPUs (AMD EPYC).", "r²SCAN single point with independent-particle optics, 2 runs (12 atoms, 100 k-points): 9 s (1 k-point for the optics, 40 empty bands) and 2.6 min (62 empty bands) on 4 vCPUs (AMD EPYC).", "Together these used 15 vCPU-minutes."]}}